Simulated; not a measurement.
{"formula": "BaYCuTe2S", "space_group": "Cmcm", "property": "effective masses", "method": {"name": "r²SCAN+rVV10 without spin–orbit coupling or phonons, as the bare bands' conductivity masses, averaged over each edge's carriers at 300 K", "program": "The DFT code and BoltzTraP2 26.3.1", "known_error": "In our tests against HSE06 with spin–orbit coupling, r²SCAN's mean masses were 8% off for the electrons of 12 semiconductors and 13% off for the holes of nine, which were mostly too light."}, "notes": ["A carrier's mass is the harmonic mean over directions.", "The distance to the next band is the least at one k-point, among the states within 0.1 eV of the edge.", "Spin–orbit coupling on its heavy atoms can change the masses markedly.", "Coordinates of k are in the reciprocal axes of the conventional cell.", "The remaining notes are on the crystal's structure and ground state.", "r²SCAN+rVV10 puts Cu's and Ag's filled d levels too high, so such a compound's gap is typically 0.6 to 1.1 eV too narrow, and can close.", "With spin–orbit coupling a gap in r²SCAN+rVV10 is usually too narrow, so it needn't be nearer the real one than the gap without."], "structure": {"cell": {"a": 4.253, "b": 14.665, "c": 10.612}, "sites": [["Ba", "4c", 0, 0.2783, 0.25], ["Y", "4a", 0, 0, 0], ["Cu", "4c", 0, 0.5241, 0.25], ["Te", "8f", 0, 0.3586, 0.5625], ["S", "4c", 0, 0.9431, 0.25]], "relaxed_in": "r²SCAN+rVV10", "starting_structure": "a calculated one from the Open Quantum Materials Database"}, "values": {"electron_mass_mₑ": 0.44, "electron_masses_by_direction_mₑ": {"along a": 0.27, "along b": 0.57, "along c": 0.74}, "electron_density_of_states_mass_mₑ": 0.47, "effective_density_of_conduction_states_at_300_K_per_cm3": 8.2e+18, "conduction_bottom_at": "zone-boundary point k = (0, 1, 0)", "distance_to_the_next_conduction_band_eV": 0.6, "hole_mass_mₑ": 0.56, "hole_masses_by_direction_mₑ": {"along a": 0.29, "along b": 0.69, "along c": 2.1}, "hole_density_of_states_mass_mₑ": 0.71, "effective_density_of_valence_states_at_300_K_per_cm3": 1.5e+19, "valence_top_at": "Γ", "distance_to_the_next_valence_band_eV": 0.06}, "ground_state": {"method": "r²SCAN+rVV10", "program": "dft", "energy_above_hull_meV_per_atom": 13, "magnetic_order": "none"}, "run_times": {"this_property": ["r²SCAN+rVV10 single point with band energies, 6 runs (12 atoms, 80 k-points): from 10 s (bands at 42 k-points) to 29 s (bands at 320 k-points) on 16 vCPUs (AMD EPYC), summing to 2.0 min.", "BoltzTraP2, band interpolation and Boltzmann transport (12 atoms, 6 bands, 577 irreducible k-points): 18 s on 4 vCPUs (AMD EPYC).", "Together these used 34 vCPU-minutes."]}}